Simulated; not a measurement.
{"formula": "Cs2TeI6", "space_group": "Fm-3m", "property": "an insulator's gap by self-consistent GW, with excitons in the screening", "method": {"name": "QSGW with the vertex, starting from the crystal as relaxed in r²SCAN+rVV10", "program": "VASP 6.6.1; our DFT code", "as_run": ["QSGW with the vertex, by VASP on top of our DFT code's G₀W₀, on the structure that r²SCAN+rVV10 relaxed in our DFT code, without spin–orbit coupling or phonons. Starting from HSE06, the levels and orbitals are iterated in both G and the screening, first plainly and then with the attraction between electrons and holes in the screening."], "in_general": "Quasiparticle self-consistent GW, with a vertex that adds the attraction between electrons and holes to its screening, and so removes most of plain QSGW's excess. A like method missed measured gaps by 0.3 eV on average over 101 crystals (Großmann and colleagues, 2025). Spin–orbit coupling and phonons, which both narrow gaps, are left out. Our DFT code calculates the first step and VASP the further cycles. Our own scripts extrapolate the first step in plane waves and k-points, add the cycles' change, corrected for their coarse mesh, and interpolate onto denser bands."}, "notes": ["QSGW with the vertex, by VASP on top of our DFT code's G₀W₀, on the structure that r²SCAN+rVV10 relaxed in our DFT code, without spin–orbit coupling or phonons. Starting from HSE06, the levels and orbitals are iterated in both G and the screening, first plainly and then with the attraction between electrons and holes in the screening.", "The attraction between electrons and holes makes the electrons screen more strongly, and that is what narrows the gap."], "caution": "Some of these results are doubtful; see the notes after them.", "structure": {"cell": {"a": 11.683}, "sites": [["Cs", "8c", 0.25, 0.25, 0.25], ["Te", "4a", 0, 0, 0], ["I", "24e", 0.252, 0, 0]], "relaxed_in": "r²SCAN+rVV10", "starting_structure": "a calculated one from the Materials Project"}, "values": {"band_gap_by_QSGW_with_the_vertex_in_eV": null, "least_direct_gap_by_QSGW_with_the_vertex_in_eV": null}, "notes_on_the_results": {"notes": ["Band gap by QSGW with the vertex: not settled. It is roughly 2.4 eV, but the error is too large to count it.", "Between the two edge states HSE06 gives a gap of 1.75 eV, one step of GW from it gives 2.33, QSGW gives 2.59 and QSGW with the vertex gives 2.36.", "Spin–orbit coupling narrows r²SCAN's gap by 0.22 eV, which isn't included."], "on_the_method": {"caveats": ["The vertex's step is from 4 k-points, with 33 filled bands and 75 empty ones. The numerical error is about ±0.32 eV, its largest part from interpolating between the mesh's k-points."]}}, "run_times": {"this_calculation": ["Our DFT code, G₀W₀@HSE06 quasiparticle energies with their ground state, 2 runs (9 atoms, 973 bands, 100 eV screening cutoff): 34 s (16 k-points) and 37 s (3×3×3 k-mesh) on 16 vCPUs.", "Our DFT code, G₀W₀@r²SCAN quasiparticle energies with their ground state, 3 runs (9 atoms, 1 k-point): from 24 s (973 bands, 100 eV screening cutoff) to 81 s (1,987 bands, 165 eV screening cutoff) on 4 vCPUs (Intel Xeon), summing to 2.5 min.", "Our DFT code, G₀W₀@r²SCAN quasiparticle energies with their ground state (9 atoms, 1 k-point, 3,863 bands, 260 eV screening cutoff): 50 s on 16 vCPUs (AMD EPYC).", "Our DFT code, r²SCAN+rVV10 single point with band energies (9 atoms, 3×3×3 k-mesh, bands at 4 k-points): 7 s on 4 vCPUs (Intel Xeon).", "Our DFT code, r²SCAN single point, 2 runs (9 atoms): 7 s (3×3×3 k-mesh) and 9 s (5×5×5 k-mesh) on 4 vCPUs (Intel Xeon).", "Our DFT code, r²SCAN single point with band energies, 3 runs (9 atoms, 3×3×3 k-mesh): from 9 s (bands at 15 k-points) to 11 s (bands at 22 k-points) on 4 vCPUs (Intel Xeon), summing to 30 s.", "Our DFT code, r²SCAN+SOC single point with band energies (9 atoms, 3×3×3 k-mesh, with a search for the band edges over many further k-points): 29 s on 16 vCPUs (Intel Xeon)."]}}